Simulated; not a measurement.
{"formula": "Tl3Pu2SnTe6", "space_group": "C2/m", "property": "band gap", "method": {"name": "HSE06, without phonons or spin–orbit coupling", "program": "dft", "known_error": "In our tests HSE06 left no gap in two magnets that are measured to have one of about 1 eV or more."}, "notes": ["The calculation keeps the crystal's symmetry, so it could miss a gap that needs orbitals or charges to order, or atoms to pair.", "The remaining notes are on the crystal's structure and ground state.", "A partly filled 5f shell has several states in r²SCAN, and a calculation can end in one that is up to 0.1 eV per atom above the lowest, with another gap and another ranking of the magnetic orders. In our tests, r²SCAN's volumes for metals with moments on plutonium ran from 6% too small to 10% too large.", "The ground state's moments on plutonium are the spins alone, without the orbital moments that spin–orbit coupling brings. The real moments on plutonium, and their order, may be quite different, and in many such metals they vanish.", "DFT can miss strong correlation in the 5f bands of plutonium, so the real states at the Fermi level may be quite different.", "r²SCAN+rVV10 can give a metal moments that are too large, or that the real one lacks, and can choose the wrong order."], "caution": "The crystal's structure or ground state is in some doubt; see the notes after the results.", "values": {"band_gap_eV": 0.0}, "structure": {"cell": {"a": 7.848, "b": 13.504, "c": 8.31, "beta": 108.2}, "sites": [["Tl", "2a", 0, 0, 0], ["Tl", "4g", 0, 0.3351, 0], ["Pu", "4h", 0, 0.1671, 0.5], ["Sn", "2d", 0, 0.5, 0.5], ["Te", "4i", 0.2313, 0, 0.7162], ["Te", "8j", 0.2438, 0.3298, 0.7197]], "relaxed_in": "r²SCAN+rVV10", "starting_structure": "a calculated one from the Alexandria database"}, "ground_state": {"method": "r²SCAN+rVV10", "program": "dft", "energy_above_hull_meV_per_atom": 18, "band_gap_eV": 0.0, "band_gap_with_spin_orbit_eV": 0.0, "magnetic_order": "antiferromagnetic"}, "notes_on_the_results": {"notes": ["The valence and conduction bands overlap, by at least 0.30 eV.", "The remaining notes are on the crystal's structure and ground state.", "In its magnetic order, a distortion strains the crystal by up to 0.5%, which is averaged out in the structure that is given."]}, "run_times": {"this_property": ["HSE06 single point with band energies, 2 runs (24 atoms, 12 k-points, bands at 12 k-points, spin-polarised): 40 min to 3.8 h each on 32 vCPUs.", "PBEsol+U single point, 3 runs (24 atoms, 4 k-points, spin-polarised): 44 s to 3.9 min each on 4 vCPUs, summing to 6.5 min.", "PBEsol+U single point (24 atoms, 4 k-points, spin-polarised): 94 s on 16 vCPUs (Intel Xeon).", "PBEsol+U search for the lowest filling of the orbitals (24 atoms, 4 k-points, spin-polarised, light settings): 5.8 min on 4 vCPUs (AMD EPYC).", "Together these used 144 vCPU-hours."]}}